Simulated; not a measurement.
{"formula": "TlPdRhF6", "space_group": "P312", "property": "altermagnetism and spin splitting", "method": {"name": "r²SCAN", "program": "dft", "known_error": "Its classing of a given order agreed with a second analysis for all 137 antiferromagnets in our tests, so it is as sure as the calculated order and structure."}, "notes": ["The values leave out spin–orbit coupling.", "The remaining notes are on the crystal's structure and ground state.", "r²SCAN can choose the wrong magnetic order, or give one to a crystal that really has none."], "caution": "The crystal's structure or ground state is in some doubt; see the notes after the results.", "values": {"is_altermagnet": false, "largest_spin_moment_within_a_sphere_μB": 1.41}, "structure": {"cell": {"a": 5.55, "c": 5.955}, "sites": [["Tl", "1a", 0, 0, 0], ["Pd", "1d", "1/3", "2/3", 0.5], ["Rh", "1f", "2/3", "1/3", 0.5], ["F", "6l", 0.3745, 0.0278, 0.6837]], "relaxed_in": "r²SCAN", "starting_structure": "a calculated one from the Alexandria database"}, "ground_state": {"method": "r²SCAN", "program": "dft", "energy_above_hull_meV_per_atom": 26, "magnetic_order": "antiferromagnetic"}, "notes_on_the_results": {"notes": ["In the calculated order, spins are parallel out to 5.55 Å, and opposed in all of the Pd–Pd pairs at 5.96 Å and in all at 8.14 Å. The real crystal's pattern can be another.", "It isn't an altermagnet, since a translation takes one spin's atoms to the other's, which makes the two spins' bands the same at every k-point. None of the orders that were searched is one.", "The remaining notes are on the crystal's structure and ground state.", "Without a U, the gap in r²SCAN of a compound with moments on an open d shell can be several times too narrow."]}}